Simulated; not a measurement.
{"formula": "Ba4Te2SeS", "space_group": "P2/m", "property": "Seebeck coefficient against doping and temperature", "of": {"carriers": "holes"}, "method": {"name": "Boltzmann equation at a constant relaxation time, on r²SCAN's bands with spin–orbit coupling and without rVV10", "program": "The DFT code and BoltzTraP2 26.3.1", "known_error": "In our only tests with gaps over 1 eV in r²SCAN, on three oxides and TiCoSb, whose gaps reach 2.2 eV, it fell short of all 14 measured coefficients, typically by a third."}, "notes": ["BoltzTraP2 interpolated the bands from 356 k-points that symmetry leaves distinct, and misses further points near the edges by about 2 meV.", "Each mass is that of one parabolic band with as many holes and the same conductivity or Seebeck coefficient.", "The values without an axis are for grains of all orientations side by side. In so low a symmetry the axes are the conductivity's principal ones, which are found anew at each doping and temperature.", "While one sign of carrier conducts, the coefficient depends on how the relaxation time changes with energy, and not on its length. The second set of values has scattering in proportion to the density of states, which in doped crystals missed measurements by more, nearly always falling short, and sometimes had the wrong sign.", "Doping only moves the Fermi level in the static crystal's bands, which is crude at 10²¹ per cm³. Phonon drag and polarons are left out, and whether the crystal can be so doped or so heated isn't calculated.", "The remaining notes are on the crystal's structure and ground state.", "The gap in r²SCAN+rVV10 is typically 20 to 30% too narrow, by our tests.", "With spin–orbit coupling a gap in r²SCAN+rVV10 is usually too narrow, so it needn't be nearer the real one than the gap without."], "caution": "Some of these results are doubtful; see the notes after them.", "structure": {"cell": {"a": 8.259, "b": 4.767, "c": 8.297, "beta": 109.37}, "sites": [["Ba", "2m", 0.2479, 0, 0.7322], ["Ba", "2n", 0.2603, 0.5, 0.27], ["Te", "1a", 0, 0, 0], ["Te", "1e", 0.5, 0.5, 0], ["Se", "1f", 0, 0.5, 0.5], ["S", "1g", 0.5, 0, 0.5]], "relaxed_in": "r²SCAN+rVV10", "starting_structure": "a calculated one from the Alexandria database"}, "values": {"net_doping_per_cm3": [1e+18, 1e+19, 1e+20, 1e+21], "seebeck_coefficient_microvolt_per_K": {"300 K": [432, 243, 106, 48], "600 K": [567, 372, 202, 94], "900 K": [657, 460, 274, 130]}, "seebeck_coefficient_with_scattering_by_density_of_states_microvolt_per_K": {"300 K": [354, 167, 36, -5], "600 K": [463, 268, 97, 6], "900 K": [539, 342, 157, 28]}, "seebeck_coefficient_by_axis_microvolt_per_K": {"best conducting": {"300 K": [430, 241, 104, 55], "600 K": [568, 373, 204, 103], "900 K": [663, 466, 281, 139]}, "second": {"300 K": [430, 240, 104, 49], "600 K": [564, 369, 199, 92], "900 K": [653, 456, 270, 126]}, "third": {"300 K": [439, 251, 113, 34], "600 K": [572, 377, 202, 81], "900 K": [652, 455, 267, 116]}}, "conductivity_over_relaxation_time_1e18_per_ohm_m_s": {"300 K": [0.042, 0.4, 3.2, 20], "600 K": [0.031, 0.31, 2.7, 19], "900 K": [0.024, 0.24, 2.2, 17]}, "conductivity_over_relaxation_time_by_axis_1e18_per_ohm_m_s": {"best conducting": {"300 K": [0.051, 0.49, 3.8, 25], "600 K": [0.037, 0.37, 3.3, 23], "900 K": [0.029, 0.29, 2.7, 21]}, "second": {"300 K": [0.048, 0.46, 3.6, 22], "600 K": [0.035, 0.35, 3.1, 20], "900 K": [0.027, 0.26, 2.5, 18]}, "third": {"300 K": [0.026, 0.26, 2.2, 14], "600 K": [0.021, 0.21, 1.9, 12], "900 K": [0.016, 0.16, 1.5, 11]}}, "undoped_seebeck_coefficient_microvolt_per_K": {"900 K": -525}, "undoped_seebeck_coefficient_with_scattering_by_density_of_states_microvolt_per_K": {"900 K": -458}, "undoped_seebeck_coefficient_by_axis_microvolt_per_K": {"best conducting": {"900 K": -436}, "second": {"900 K": -478}, "third": {"900 K": -687}}, "undoped_conductivity_over_relaxation_time_1e18_per_ohm_m_s": {"900 K": 0.00015}, "undoped_conductivity_over_relaxation_time_by_axis_1e18_per_ohm_m_s": {"best conducting": {"900 K": 0.00016}, "second": {"900 K": 0.00016}, "third": {"900 K": 0.00013}}, "undoped_carriers_of_each_sign_per_cm3": {"900 K": 1700000000000000.0}, "fermi_level_below_the_valence_band_top_eV": {"300 K": [-0.06, 0.0, 0.1, 0.29], "600 K": [-0.2, -0.08, 0.06, 0.26], "900 K": [-0.38, -0.2, -0.01, 0.23]}, "conductivity_mass_in_electron_masses": {"300 K": [0.67, 0.7, 0.88, 1.4], "600 K": [0.9, 0.92, 1.0, 1.5], "900 K": [1.2, 1.2, 1.3, 1.7]}, "seebeck_mass_in_electron_masses": {"300 K": [0.62, 0.64, 0.83, 1.6], "600 K": [0.89, 0.9, 1.1, 1.7], "900 K": [1.2, 1.2, 1.3, 1.7]}, "highest_power_factor_over_relaxation_time_1e10_W_per_m_K2_s": {"300 K": 5.0, "600 K": 17, "900 K": 28}, "doping_at_that_power_factor_per_cm3": {"300 K": 6e+20, "600 K": 9e+20, "900 K": 9e+20}, "seebeck_coefficient_at_that_power_factor_microvolt_per_K": {"300 K": 61, "600 K": 99, "900 K": 136}, "with_a_coefficient_of_at_least_100_microvolt_per_K": {"highest_power_factor_over_relaxation_time_1e10_W_per_m_K2_s": {"300 K": 3.7, "600 K": 17}, "doping_at_that_power_factor_per_cm3": {"300 K": 1e+20, "600 K": 9e+20}, "seebeck_coefficient_at_that_power_factor_microvolt_per_K": {"300 K": 100, "600 K": 100}}, "gap_of_these_bands_eV": 1.74}, "ground_state": {"method": "r²SCAN+rVV10", "program": "dft", "energy_above_hull_meV_per_atom": 24, "magnetic_order": "none"}, "notes_on_the_results": {"notes": ["The bands have a gap of 1.74 eV, against a gap of 1.96 eV without spin–orbit coupling.", "Within 0.3 eV of their top, the valence bands have maxima at Γ (one valley) and at Γ (one valley, 0.17 eV lower).", "The undoped values hang on the gap, and the coefficient above all on the assumption that electrons and holes have the same relaxation time. At 900 K they hold only for a perfect crystal, since a real one's defects can outnumber so few carriers. At 900 K the coefficient can be tens of μV/K off, since the sums count no state over 18 kT from the Fermi level. At 300 and 600 K the gap is too wide for the sums to give them.", "The highest power factor is sought among the dopings of 10¹⁷ to 10²¹ per cm³ that give the coefficient the carriers' own sign, and leave the Fermi level within 0.5 eV of the gap. At 300 and 600 K its coefficient is under 100 μV/K in size, so the carriers' own conduction of heat would leave a poor thermoelectric."]}, "run_times": {"this_property": ["r²SCAN single point, 2 runs (8 atoms): 9 s (32 k-points) and 15 s (120 k-points) on 4 vCPUs (AMD EPYC).", "r²SCAN single point with band energies (8 atoms, 32 k-points, bands at 94 k-points): 10 s on 16 vCPUs (AMD EPYC).", "r²SCAN single point with band energies (8 atoms, 32 k-points, bands at 23 k-points): 15 s on 4 vCPUs (AMD EPYC).", "r²SCAN+SOC single point with band energies, 3 runs (8 atoms, 32 k-points): from 27 s (bands at 39 k-points) to 78 s (bands at 141 k-points) on 16 vCPUs (Intel Xeon), summing to 2.7 min.", "BoltzTraP2, band interpolation and Boltzmann transport (8 atoms, 8 bands, 356 irreducible k-points): 4 s on 4 vCPUs (Intel Xeon).", "BoltzTraP2, band interpolation and search for valleys (8 atoms, 8 bands, 356 irreducible k-points): 3 s on 4 vCPUs (Intel Xeon).", "Together these used 48 vCPU-minutes."]}}